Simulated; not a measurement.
{"series": "The size of Pt on a site in metals", "what_changes": "the host", "about": "These values are gathered from the members' own records, and the series may have further members that aren't given here. A pair of members is compared in the methods that have both. The methods disagree on it if two put it in opposite orders, each by more than any stated margin, and it's otherwise too close to tell if one is within that margin. Signs are counted likewise. A percentage is null where the mean size is within the margin. Agreement between methods doesn't show that they're right.", "quantities": [{"quantity": "the relaxation volume, in Å³", "methods_and_checks": ["Plane-wave PAW DFT, from supercells' stresses, with each method on its own lattice. On about 4×4×4 k-points the main method (PBEsol, or RPBE in Fe, Co and Ni) missed 63 measured volumes of solutes and vacancies in elemental metals by just over 25% of their mean size on average, with every clear sign right, which narrowly fails a mark that was set beforehand. It was worst in iron and for both vacancies that were checked, whose contractions came out about twice the measured ones. No compound was checked. The series' departures from straight lines depend on the k-mesh, and are unsure."], "members": [{"member": "bcc Fe", "RPBE": 9.5, "PBEsol": 7.5}, {"member": "bcc Mo", "PBEsol": -0.3, "r²SCAN": -0.4, "RPBE": -0.1}, {"member": "bcc Nb", "PBEsol": -4.1, "r²SCAN": -4.7, "RPBE": -4.4}, {"member": "bcc W", "PBEsol": -0.3, "r²SCAN": -0.2, "RPBE": 0.0}, {"member": "fcc Ag", "note": "In this host even 6×6×6 k-points leave a solute's relaxation volume somewhat uncertain.", "RPBE": -4.6}, {"member": "fcc Al", "PBEsol": -6.9, "r²SCAN": -5.0, "RPBE": -6.7}, {"member": "fcc Au", "PBEsol": -2.3, "r²SCAN": -2.6}, {"member": "fcc Co", "RPBE": 5.7, "PBEsol": 5.5}, {"member": "fcc Cu", "PBEsol": 4.6, "r²SCAN": 4.9, "RPBE": 4.3}, {"member": "fcc Ir", "PBEsol": 0.9, "r²SCAN": 1.0, "RPBE": 1.2}, {"member": "fcc Ni", "RPBE": 5.7, "PBEsol": 5.6}, {"member": "fcc Rh", "PBEsol": 1.5, "r²SCAN": 1.5, "RPBE": 1.6}, {"member": "hcp Co", "RPBE": 6.1, "PBEsol": 5.8}, {"member": "hcp Ru", "PBEsol": 1.5, "r²SCAN": 1.6, "RPBE": 1.7}, {"member": "hcp Ti", "PBEsol": -4.1, "r²SCAN": -4.9, "RPBE": -4.7}]}]}